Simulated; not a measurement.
{"formula": "Ho2Zn(SO4)2(TeO3)2", "space_group": "P-1", "property": "infrared spectrum", "method": {"name": "r²SCAN, from the harmonic vibrations at Γ and the Born charges", "program": "our DFT code", "known_error": "In our tests of r²SCAN on 200 measured infrared and Raman lines of 41 crystals, half of the frequencies were within 1.6% and nine in ten within 7%, soft ones worst, but no intensity was compared with a measurement; none of those tests used our PAW files with 4f in the core."}, "notes": ["By symmetry, the optical modes are 30Ag, seen in Raman spectra alone; and 30Au, seen in infrared spectra alone.", "Only a few kinds of bond are examined in naming a mode's motion, so it may also stretch others.", "The lines are at their harmonic, transverse frequencies. Stability away from Γ wasn't calculated. Intensities are areas, averaged over directions and for a mole of the formula as it's written. A relative one has the largest as 100, and is null where symmetry forbids the line. Only the main shares of the kinetic energy are given.", "The values leave out spin–orbit coupling.", "The remaining notes are on the crystal's structure and ground state.", "Ho is calculated as trivalent, with its 4f electrons held in the core, so their moment and levels are left out. Its PAW file is pslibrary's, regenerated with an added f projector that was set by agreement with VASP.", "The gap in r²SCAN is usually too narrow, but the 4f levels that are left out, above all Pr's and Tb's, can really lie inside a wide gap, and make the real one narrower still.", "The ground state's values with spin–orbit coupling are our DFT code's without it, plus the changes that VASP finds in r²SCAN, since our DFT code can't add it with our PAW files that hold 4f electrons in the core."], "caution": "Some of these results are doubtful; see the notes after them.", "structure": {"cell": {"a": 5.232, "b": 7.776, "c": 8.055, "alpha": 64.27, "beta": 73.24, "gamma": 85.44}, "sites": [["Ho", "2i", 0.0775, 0.2518, 0.5177], ["Zn", "1a", 0, 0, 0], ["Te", "2i", 0.4847, 0.7255, 0.1625], ["S", "2i", 0.2408, 0.7538, 0.7483], ["O", "2i", 0.1092, 0.5913, 0.751], ["O", "2i", 0.1336, 0.77, 0.9304], ["O", "2i", 0.1785, 0.9249, 0.5865], ["O", "2i", 0.2479, 0.5593, 0.3958], ["O", "2i", 0.2487, 0.923, 0.1686], ["O", "2i", 0.2783, 0.1943, 0.7459], ["O", "2i", 0.4686, 0.2672, 0.2871]], "relaxed_in": "r²SCAN", "starting_structure": "a calculated one from the Materials Project"}, "values": {"infrared_active_lines": 30, "strongest_line_cm-1": 1165, "its_intensity_km_per_mol": 2310, "total_intensity_km_per_mol": 14240, "highest_polar_longitudinal_frequency_cm-1": 1229, "lines": [{"frequency_cm-1": 69, "symmetry": "Ag", "relative_intensity": null, "raman_active": true, "kinetic_energy": "O 47%, Ho 36%"}, {"frequency_cm-1": 88, "symmetry": "Ag", "relative_intensity": null, "raman_active": true, "kinetic_energy": "Ho 42%, Te 41%"}, {"frequency_cm-1": 96, "symmetry": "Au", "relative_intensity": 0, "raman_active": false, "kinetic_energy": "O 48%, Te 17%"}, {"frequency_cm-1": 101, "symmetry": "Ag", "relative_intensity": null, "raman_active": true, "kinetic_energy": "Te 61%, Ho 21%, O 18%"}, {"frequency_cm-1": 102, "symmetry": "Au", "relative_intensity": 0, "raman_active": false, "kinetic_energy": "Ho 36%, Te 31%, O 16%"}, {"frequency_cm-1": 117, "symmetry": "Ag", "relative_intensity": null, "raman_active": true, "kinetic_energy": "O 59%, Ho 30%"}, {"frequency_cm-1": 121, "symmetry": "Au", "relative_intensity": 2, "raman_active": false, "kinetic_energy": "O 45%, Zn 20%, Te 17%"}, {"frequency_cm-1": 131, "symmetry": "Au", "relative_intensity": 4, "raman_active": false, "kinetic_energy": "Ho 34%, Zn 29%, O 19%"}, {"frequency_cm-1": 134, "symmetry": "Ag", "relative_intensity": null, "raman_active": true, "kinetic_energy": "Ho 58%, Te 23%, O 16%"}, {"frequency_cm-1": 143, "symmetry": "Ag", "relative_intensity": null, "raman_active": true, "kinetic_energy": "O 63%, Te 18%"}, {"frequency_cm-1": 147, "symmetry": "Au", "relative_intensity": 8, "raman_active": false, "kinetic_energy": "O 42%, Zn 24%, Te 19%"}, {"frequency_cm-1": 156, "symmetry": "Ag", "relative_intensity": null, "raman_active": true, "kinetic_energy": "O 65%, Te 15%"}, {"frequency_cm-1": 165, "symmetry": "Au", "relative_intensity": 14, "raman_active": false, "kinetic_energy": "O 61%, Ho 19%"}, {"frequency_cm-1": 167, "symmetry": "Ag", "relative_intensity": null, "raman_active": true, "kinetic_energy": "O 42%, Ho 33%, Te 15%"}, {"frequency_cm-1": 169, "symmetry": "Ag", "relative_intensity": null, "raman_active": true, "kinetic_energy": "Te 34%, O 32%, Ho 29%"}, {"frequency_cm-1": 171, "symmetry": "Au", "relative_intensity": 4, "raman_active": false, "kinetic_energy": "O 47%, Zn 40%"}, {"frequency_cm-1": 180, "symmetry": "Au", "relative_intensity": 8, "raman_active": false, "kinetic_energy": "O 46%, Ho 18%, Zn 17%"}, {"frequency_cm-1": 188, "symmetry": "Ag", "relative_intensity": null, "raman_active": true, "kinetic_energy": "O 55%, Ho 22%"}, {"frequency_cm-1": 193, "symmetry": "Au", "relative_intensity": 16, "raman_active": false, "kinetic_energy": "O 64%, Zn 17%, Ho 15%"}, {"frequency_cm-1": 195, "symmetry": "Au", "relative_intensity": 6, "raman_active": false, "kinetic_energy": "O 42%, Te 27%, Zn 25%"}, {"frequency_cm-1": 198, "symmetry": "Ag", "relative_intensity": null, "raman_active": true, "kinetic_energy": "O 71%, S 23%", "motion": "shifts SO₄ groups"}, {"frequency_cm-1": 207, "symmetry": "Au", "relative_intensity": 12, "raman_active": false, "kinetic_energy": "O 52%"}, {"frequency_cm-1": 218, "symmetry": "Ag", "relative_intensity": null, "raman_active": true, "kinetic_energy": "O 94%"}, {"frequency_cm-1": 223, "symmetry": "Ag", "relative_intensity": null, "raman_active": true, "kinetic_energy": "O 88%", "motion": "turns SO₄ groups"}, {"frequency_cm-1": 228, "symmetry": "Au", "relative_intensity": 12, "raman_active": false, "kinetic_energy": "O 72%"}, {"frequency_cm-1": 248, "symmetry": "Au", "relative_intensity": 9, "raman_active": false, "kinetic_energy": "O 71%, Zn 16%"}, {"frequency_cm-1": 254, "symmetry": "Au", "relative_intensity": 9, "raman_active": false, "kinetic_energy": "O 85%"}, {"frequency_cm-1": 266, "symmetry": "Ag", "relative_intensity": null, "raman_active": true, "kinetic_energy": "O 82%"}, {"frequency_cm-1": 291, "symmetry": "Au", "relative_intensity": 20, "raman_active": false, "kinetic_energy": "O 74%"}, {"frequency_cm-1": 316, "symmetry": "Ag", "relative_intensity": null, "raman_active": true, "kinetic_energy": "O 95%"}, {"frequency_cm-1": 364, "symmetry": "Ag", "relative_intensity": null, "raman_active": true, "kinetic_energy": "O 92%"}, {"frequency_cm-1": 365, "symmetry": "Au", "relative_intensity": 5, "raman_active": false, "kinetic_energy": "O 96%"}, {"frequency_cm-1": 409, "symmetry": "Au", "relative_intensity": 5, "raman_active": false, "kinetic_energy": "O 95%", "motion": "bends SO₄ groups"}, {"frequency_cm-1": 420, "symmetry": "Ag", "relative_intensity": null, "raman_active": true, "kinetic_energy": "O 96%"}, {"frequency_cm-1": 427, "symmetry": "Au", "relative_intensity": 10, "raman_active": false, "kinetic_energy": "O 94%"}, {"frequency_cm-1": 434, "symmetry": "Ag", "relative_intensity": null, "raman_active": true, "kinetic_energy": "O 99%", "motion": "bends SO₄ groups"}, {"frequency_cm-1": 460, "symmetry": "Ag", "relative_intensity": null, "raman_active": true, "kinetic_energy": "O 94%"}, {"frequency_cm-1": 477, "symmetry": "Au", "relative_intensity": 30, "raman_active": false, "kinetic_energy": "O 85%"}, {"frequency_cm-1": 485, "symmetry": "Au", "relative_intensity": 2, "raman_active": false, "kinetic_energy": "O 99%", "motion": "bends SO₄ groups"}, {"frequency_cm-1": 486, "symmetry": "Ag", "relative_intensity": null, "raman_active": true, "kinetic_energy": "O 99%", "motion": "bends SO₄ groups"}, {"frequency_cm-1": 585, "symmetry": "Au", "relative_intensity": 9, "raman_active": false, "kinetic_energy": "O 76%, S 24%", "motion": "bends SO₄ groups"}, {"frequency_cm-1": 594, "symmetry": "Ag", "relative_intensity": null, "raman_active": true, "kinetic_energy": "O 76%, S 24%", "motion": "bends SO₄ groups"}, {"frequency_cm-1": 597, "symmetry": "Au", "relative_intensity": 13, "raman_active": false, "kinetic_energy": "O 77%, S 22%", "motion": "bends SO₄ groups"}, {"frequency_cm-1": 601, "symmetry": "Ag", "relative_intensity": null, "raman_active": true, "kinetic_energy": "O 79%, S 21%", "motion": "bends SO₄ groups"}, {"frequency_cm-1": 633, "symmetry": "Au", "relative_intensity": 68, "raman_active": false, "kinetic_energy": "O 90%", "motion": "stretches Te–O"}, {"frequency_cm-1": 647, "symmetry": "Ag", "relative_intensity": null, "raman_active": true, "kinetic_energy": "O 90%", "motion": "stretches Te–O"}, {"frequency_cm-1": 660, "symmetry": "Au", "relative_intensity": 16, "raman_active": false, "kinetic_energy": "O 76%, S 22%", "motion": "bends SO₄ groups"}, {"frequency_cm-1": 660, "symmetry": "Ag", "relative_intensity": null, "raman_active": true, "kinetic_energy": "O 77%, S 23%", "motion": "bends SO₄ groups"}, {"frequency_cm-1": 703, "symmetry": "Au", "relative_intensity": 51, "raman_active": false, "kinetic_energy": "O 91%", "motion": "stretches Te–O"}, {"frequency_cm-1": 716, "symmetry": "Ag", "relative_intensity": null, "raman_active": true, "kinetic_energy": "O 92%", "motion": "stretches Te–O"}, {"frequency_cm-1": 770, "symmetry": "Au", "relative_intensity": 24, "raman_active": false, "kinetic_energy": "O 94%", "motion": "stretches Te–O"}, {"frequency_cm-1": 784, "symmetry": "Ag", "relative_intensity": null, "raman_active": true, "kinetic_energy": "O 94%", "motion": "stretches Te–O"}, {"frequency_cm-1": 998, "symmetry": "Au", "relative_intensity": 14, "raman_active": false, "kinetic_energy": "O 94%", "motion": "stretches S–O"}, {"frequency_cm-1": 1011, "symmetry": "Ag", "relative_intensity": null, "raman_active": true, "kinetic_energy": "O 99%", "motion": "stretches S–O symmetrically"}, {"frequency_cm-1": 1064, "symmetry": "Au", "relative_intensity": 54, "raman_active": false, "kinetic_energy": "O 64%, S 36%", "motion": "stretches S–O antisymmetrically"}, {"frequency_cm-1": 1096, "symmetry": "Ag", "relative_intensity": null, "raman_active": true, "kinetic_energy": "O 59%, S 41%", "motion": "stretches S–O antisymmetrically"}, {"frequency_cm-1": 1132, "symmetry": "Au", "relative_intensity": 90, "raman_active": false, "kinetic_energy": "O 57%, S 43%", "motion": "stretches S–O antisymmetrically"}, {"frequency_cm-1": 1135, "symmetry": "Ag", "relative_intensity": null, "raman_active": true, "kinetic_energy": "O 57%, S 43%", "motion": "stretches S–O antisymmetrically"}, {"frequency_cm-1": 1153, "symmetry": "Ag", "relative_intensity": null, "raman_active": true, "kinetic_energy": "O 56%, S 44%", "motion": "stretches S–O antisymmetrically"}, {"frequency_cm-1": 1165, "symmetry": "Au", "relative_intensity": 100, "raman_active": false, "kinetic_energy": "O 55%, S 45%", "motion": "stretches S–O antisymmetrically"}]}, "ground_state": {"method": "r²SCAN", "program": "our DFT code", "energy_above_hull_meV_per_atom": 0, "magnetic_order_without_4f_moments": "none"}, "notes_on_the_results": {"notes": ["The second strongest line, at 1132 cm⁻¹, is 90% as strong as the strongest, so a small error could make them change places.", "The Born charges, as means over directions and each element's atoms, are 4.10 for Ho, 2.44 for Zn, 3.43 for Te, 3.82 for S and −1.80 for O. A line's dipole needn't follow from the mean Born charges, since their principal values run from 2.42 to 4.04 for Te and from −3.49 to −0.92 for O."]}, "run_times": {"this_property": ["Our DFT code, r²SCAN DFPT Γ-point phonons, permittivity and Born charges with their ground state (21 atoms, 45 k-points): 18 min on 16 vCPUs (Intel Xeon)."]}}